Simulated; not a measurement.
{"conductor": "Mo (bcc)", "grain_boundary": "asymmetric 48.9° boundary (1 -4 0)/(-10 -2 7) (Σ51)", "guest": "C", "series": ["One C atom in each repeat of the asymmetric 48.9° boundary (1 -4 0)/(-10 -2 7) (Σ51) of Mo (bcc)"], "method_of_the_energies": "Plane-wave PAW DFT in our DFT code, at 0 K, without vibrations or spin–orbit coupling. The periodic cell has 257 atoms, and two boundaries about 17 Å apart, which an inversion makes alike. r²SCAN relaxed its atoms (to 0.015 eV/Å, on a coarser mesh, and without the program's test for saddles) and its third vector. The energies are single points on a mesh of 16 k-points in the whole zone, in a single layer along the normal, with a Gaussian smearing of 0.15 eV extrapolated to none, and with the search for lower electronic states on. Those in PBEsol and RPBE are on r²SCAN's structures, scaled evenly to each method's own bulk volume. The plane waves fade out smoothly around 540 eV in r²SCAN, 510 eV in PBEsol and 510 eV in RPBE. The segregation energy is the cost of moving the guest to the boundary from the perfect crystal, so a negative one favours the boundary. In the perfect crystal the guest has the lowest of 2 forms that r²SCAN relaxed, in holes that a learned potential proposed or in an atom's place. That cell is fixed, and has 144 sites and 64 k-points. Any of the host's atoms that are gained or lost count at the bulk's energy. The clean boundary has the same cutoffs and k-points.", "method_of_the_resistance": "Landauer transmission at zero bias between two semi-infinite perfect crystals, from plane-wave PAW DFT in our DFT code, in r²SCAN, PBEsol and LAK (the meta-GGA of Lebeda, Aschebrock and Kümmel), all on one structure. The junction's potential comes from a slab of 364 atoms, with about 15 Å or more of each crystal, k-points that span 38 Å or more, a Gaussian smearing of 0.1 eV and no search for lower electronic states. Each crystal's potential comes from a bulk run of its own. The plane waves fade out smoothly around 540 eV in r²SCAN, 510 eV in PBEsol and 570 eV in LAK. The conductance per area, G, is averaged over the electrons' energies at 300 K, with the atoms at rest, and is summed over 42 inequivalent k-points in r²SCAN, on a fixed mesh of 10×8. With G₁ and G₂ the perfect crystals' ballistic conductances, the specific resistance is 1/G − (1/G₁ + 1/G₂)/2, a formula that takes the arriving electrons' directions to be randomised. 1 fΩ m² is 10⁻¹⁵ Ω m². The junction is one boundary of the periodic cell, cut midway to the next on each side, and not relaxed again. The program's second, refined self-consistent run was left out.", "structure_found_by": "The clean boundary is the lowest that r²SCAN relaxed after a search on learned potentials. The learned potential PET-MAD relaxed one C atom in each of 209 of the boundary's holes, which gave 123 unlike sites that lie within 4 Å of its plane and beside a disturbed atom. This series takes that potential's three lowest, and others spread evenly over its ranks. This one was number 1 from the lowest, and r²SCAN relaxed it, with no annealing. The guests repeat with the cell.", "tests": "For three lone O and C atoms at such boundaries in Ru and Cu, finer meshes at the boundary changed the segregation energy by at most 0.025 eV (2.5%). A finer sum over k-points, with 15 Å of each crystal in place of 11, changed the added resistance by at most 3% of itself. Thicker grains weren't tested with a guest. Without one, grains about 1.7 times as thick changed the resistance by 7% in MoSi2, by 4% in Cu and by under 2% in seven other conductors. On 15 ordered grain boundaries in 11 conductors, 25 Å of each crystal in the slab changed the resistance by at most 0.5%. As a second code, SIESTA with TBtrans repeated 21 of our smaller general boundaries and faults in PBEsol, on the same structures and by the same formula. Of those, 9 had guests, and all were drawn at random. Our DFT code's whole resistance differed from SIESTA's by a median 0.9%, and by at most 19%.", "lab_check": "We found no usable measurement of what a known amount of an impurity adds to a boundary's resistance. On elemental metals' clean boundaries this method missed its lab check, as in earlier studies, since real polycrystals resisted up to several times as much. These energies haven't been compared with measurements.", "geometry": {"chosen": "At random, from the boundaries with unlike planes on the two sides that fit a small periodic cell, are turned by over 15° and lie over 10° from a symmetric one, leaving out those near Σ3 to Σ11. It stands for a general boundary, but isn't a draw from a real film's.", "lower grain": {"plane": "(1 -4 0)", "along_x": "[0 0 -1]"}, "upper grain": {"plane": "(-10 -2 7)", "along_x": "[-1 -2 -2]"}, "disorientation_deg": 48.9, "that_smallest_equivalent_rotation's_axis_from_the_boundary's_normal_deg": 46, "sigma": 51, "largest_strain_of_either_grain_in_the_plane_percent": 0.0, "r²SCAN_lattice_constants_A": [3.151, 3.151, 3.151]}, "guests_per_nm2": 0.81, "segregation_energy_eV": {"r²SCAN": -2.6, "PBEsol": -2.61, "RPBE": -2.38}, "resistance": {"r²SCAN": {"specific_resistance_fOhm_m2": 0.993, "conductance_per_fOhm_m2": 0.5503, "perfect_crystal's_ballistic_conductance_per_fOhm_m2": {"lower grain": 1.24, "upper grain": 1.18}, "percent_of_channels_reflected": {"lower grain": 55.7, "upper grain": 53.5}, "percent_that_must_reflect_for_want_of_a_channel_at_the_same_wavevector_of_this_cell": {"lower grain": 9.0, "upper grain": 4.0}, "change_in_the_resistance_on_every_other_k_point_percent": 1.0}, "PBEsol": {"specific_resistance_fOhm_m2": 0.955, "conductance_per_fOhm_m2": 0.5705, "perfect_crystal's_ballistic_conductance_per_fOhm_m2": {"lower grain": 1.28, "upper grain": 1.22}, "percent_of_channels_reflected": {"lower grain": 55.6, "upper grain": 53.3}, "percent_that_must_reflect_for_want_of_a_channel_at_the_same_wavevector_of_this_cell": {"lower grain": 9.0, "upper grain": 4.0}, "change_in_the_resistance_on_every_other_k_point_percent": 1.7}, "LAK": {"specific_resistance_fOhm_m2": 1.04, "conductance_per_fOhm_m2": 0.5272, "perfect_crystal's_ballistic_conductance_per_fOhm_m2": {"lower grain": 1.2, "upper grain": 1.14}, "percent_of_channels_reflected": {"lower grain": 55.9, "upper grain": 53.8}, "percent_that_must_reflect_for_want_of_a_channel_at_the_same_wavevector_of_this_cell": {"lower grain": 9.0, "upper grain": 4.0}, "change_in_the_resistance_on_every_other_k_point_percent": 0.6}}, "its_range_across_methods_as_percent_of_their_mean": 8.6, "resistivity_that_one_such_boundary_across_a_line_every_10_nm_would_add_uOhm_cm": {"r²SCAN": 9.93, "PBEsol": 9.55, "LAK": 10.4}, "the_clean_boundary": {"r²SCAN_energy_J_m2": 2.24, "specific_resistance_fOhm_m2": {"r²SCAN": 1.02, "PBEsol": 0.982, "LAK": 1.07}}, "added_resistance": {"fOhm_m2": {"r²SCAN": -0.026, "PBEsol": -0.027, "LAK": -0.025}, "as_percent_of_the_clean": {"r²SCAN": -2.6, "PBEsol": -2.8, "LAK": -2.4}, "agreement": "Every method has the resistance fall.", "fOhm_m2_on_every_other_k_point": {"r²SCAN": -0.023, "PBEsol": -0.023, "LAK": -0.025}}, "the_boundary": {"about": "In r²SCAN, against the perfect crystal with as many atoms. An atom is disturbed if its dozen or so nearest neighbours lie, as a root mean square, over 0.27 Å from their places on either side. Those counts, the distances and the holes are of the host's atoms alone. A guest's neighbours reach to 1.25 times its shortest bond to another element, allowing for the atoms' sizes.", "guests": [{"height_over_the_boundary's_plane_A": -0.6, "neighbours_A": [["Mo", 2.1], ["Mo", 2.12], ["Mo", 2.14], ["Mo", 2.16], ["Mo", 2.17], ["Mo", 2.24]], "Voronoi_volume_A3": 10.3, "Bader_charge_e": -1.54}], "the_guest_in_the_bulk": {"sort": "an added atom", "neighbours_A": [["Mo", 1.95], ["Mo", 1.95], ["Mo", 2.18], ["Mo", 2.18], ["Mo", 2.18], ["Mo", 2.18]], "Voronoi_volume_A3": 9.2, "Bader_charge_e": -1.56}, "farthest_that_a_host_atom_moved_A": 0.24, "with_the_guests": {"repeat's_area_A2": 122.8, "excess_volume_A3_per_A2": 0.28, "disturbed_atoms_per_nm2": 34.2, "thickness_of_their_layer_A": 6.2, "change_in_pairs_within_3.8_A_per_nm2": {"Mo–Mo": -9.8}, "shortest_distances_A": {"Mo–Mo": {"here": 2.43, "in_the_bulk": 2.73}}, "roomiest_hole's_distance_to_its_atoms_A": {"here": 2.18, "in_the_bulk": 1.76}}, "clean": {"repeat's_area_A2": 122.8, "excess_volume_A3_per_A2": 0.25, "disturbed_atoms_per_nm2": 34.2, "thickness_of_their_layer_A": 6.2, "change_in_pairs_within_3.8_A_per_nm2": {"Mo–Mo": -9.0}, "shortest_distances_A": {"Mo–Mo": {"here": 2.43, "in_the_bulk": 2.73}}, "roomiest_hole's_distance_to_its_atoms_A": {"here": 2.2, "in_the_bulk": 1.76}}}, "structure": {"repeat_in_the_plane_A": [[9.4523, 0.0, 0.0], [0.0, 12.991, 0.0]], "lower_crystal": {"fills_the_heights_below_A": 0.0, "vectors_A": [[-3.1508, 0.0, 0.0], [0.0, -12.991, 0.0], [1.5754, -4.9671, 0.3821]], "atoms_A": [["Mo", 5.514, 8.979, -0.191]]}, "atoms_between_A": [["Mo", 3.938, 4.01, 0.193], ["Mo", 7.09, 4.009, 0.195], ["Mo", 0.786, 4.01, 0.202], ["Mo", 8.664, 12.038, 0.566], ["Mo", 2.362, 12.036, 0.573], ["Mo", 5.513, 12.034, 0.576], ["Mo", 0.79, 7.072, 0.944], ["Mo", 3.941, 7.07, 0.95], ["Mo", 7.094, 7.063, 0.971], ["Mo", 2.36, 2.1, 1.335], ["Mo", 5.514, 2.096, 1.349], ["Mo", 8.66, 2.096, 1.359], ["Mo", 0.785, 10.133, 1.699], ["Mo", 3.935, 10.131, 1.704], ["Mo", 7.084, 10.123, 1.728], ["Mo", 2.363, 5.16, 2.081], ["Mo", 5.52, 5.154, 2.113], ["Mo", 8.669, 5.151, 2.123], ["Mo", 3.933, 0.187, 2.487], ["Mo", 7.086, 0.189, 2.492], ["Mo", 0.775, 0.189, 2.5], ["Mo", 5.52, 8.216, 2.85], ["Mo", 8.667, 8.217, 2.857], ["Mo", 2.367, 8.221, 2.859], ["Mo", 3.935, 3.25, 3.233], ["Mo", 7.091, 3.249, 3.256], ["Mo", 0.774, 3.247, 3.264], ["Mo", 8.654, 11.286, 3.614], ["Mo", 5.505, 11.274, 3.642], ["Mo", 2.352, 11.286, 3.644], ["Mo", 0.783, 6.314, 3.989], ["Mo", 3.951, 6.293, 4.0], ["Mo", 7.112, 6.288, 4.051], ["Mo", 2.337, 1.343, 4.386], ["Mo", 5.507, 1.33, 4.391], ["Mo", 8.65, 1.317, 4.435], ["Mo", 0.792, 9.391, 4.698], ["Mo", 3.928, 9.379, 4.744], ["Mo", 7.076, 9.361, 4.782], ["Mo", 2.376, 4.409, 5.064], ["Mo", 5.524, 4.418, 5.187], ["Mo", 8.657, 4.404, 5.211], ["Mo", 3.936, 12.42, 5.553], ["Mo", 7.06, 12.435, 5.564], ["Mo", 0.773, 12.438, 5.576], ["Mo", 5.566, 7.445, 5.815], ["Mo", 2.432, 7.444, 5.86], ["Mo", 8.654, 7.458, 5.93], ["Mo", 3.948, 2.454, 6.206], ["Mo", 7.069, 2.467, 6.233], ["Mo", 0.663, 2.487, 6.342], ["Mo", 8.592, 10.511, 6.547], ["Mo", 5.374, 10.47, 6.674], ["Mo", 2.351, 10.664, 6.784], ["Mo", 0.852, 5.66, 6.968], ["Mo", 4.041, 5.604, 7.163], ["Mo", 2.459, 0.627, 7.408], ["Mo", 7.109, 5.542, 7.427], ["Mo", 0.933, 8.662, 7.535], ["Mo", 5.474, 0.605, 7.548], ["Mo", 8.71, 0.442, 7.631], ["Mo", 3.967, 8.504, 7.78], ["Mo", 2.388, 3.607, 7.832], ["C", 5.573, 6.95, 7.92], ["Mo", 6.985, 8.53, 7.996], ["Mo", 5.364, 3.454, 8.142], ["Mo", 6.759, 11.496, 8.444], ["Mo", 7.842, 2.725, 8.72], ["Mo", 9.096, 7.289, 9.071], ["Mo", 9.045, 10.457, 9.103], ["Mo", 0.249, 4.702, 9.249], ["Mo", 0.92, 2.08, 9.372], ["Mo", 1.499, 12.412, 9.422], ["Mo", 2.477, 7.089, 9.547], ["Mo", 2.105, 9.807, 9.631], ["Mo", 3.667, 1.784, 9.76], ["Mo", 4.136, 12.176, 9.763], ["Mo", 3.146, 4.545, 9.96], ["Mo", 5.24, 6.795, 9.986], ["Mo", 4.777, 9.55, 10.044], ["Mo", 6.279, 1.363, 10.401], ["Mo", 5.792, 4.126, 10.499], ["Mo", 7.338, 9.088, 10.755], ["Mo", 6.863, 11.757, 10.868], ["Mo", 7.763, 6.322, 10.943], ["Mo", 8.349, 3.654, 11.144], ["Mo", 8.874, 0.975, 11.162], ["Mo", 0.022, 11.352, 11.437], ["Mo", 0.487, 8.638, 11.453], ["Mo", 0.995, 5.995, 11.569], ["Mo", 1.553, 3.288, 11.724], ["Mo", 2.11, 0.637, 11.794], ["Mo", 2.657, 10.959, 11.924], ["Mo", 3.156, 8.253, 12.009], ["Mo", 3.644, 5.647, 12.19], ["Mo", 4.19, 2.907, 12.312], ["Mo", 4.692, 0.276, 12.374], ["Mo", 5.217, 10.573, 12.538], ["Mo", 5.734, 7.914, 12.638], ["Mo", 6.255, 5.244, 12.846], ["Mo", 6.784, 2.524, 12.963], ["Mo", 7.319, 12.885, 13.125], ["Mo", 7.859, 10.163, 13.255], ["Mo", 8.359, 7.521, 13.331], ["Mo", 8.895, 4.828, 13.488], ["Mo", 9.435, 2.148, 13.605], ["Mo", 0.514, 12.482, 13.744], ["Mo", 1.046, 9.787, 13.856], ["Mo", 1.543, 7.13, 13.973], ["Mo", 2.076, 4.455, 14.104], ["Mo", 2.607, 1.777, 14.228], ["Mo", 3.137, 12.099, 14.342], ["Mo", 3.649, 9.423, 14.468], ["Mo", 4.17, 6.761, 14.603], ["Mo", 4.695, 4.083, 14.729], ["Mo", 5.217, 1.404, 14.865], ["Mo", 5.744, 11.724, 14.977], ["Mo", 6.264, 9.045, 15.105], ["Mo", 6.798, 6.376, 15.236], ["Mo", 7.326, 3.693, 15.383], ["Mo", 7.858, 1.021, 15.514], ["Mo", 8.381, 11.33, 15.637], ["Mo", 8.904, 8.657, 15.771], ["Mo", 9.426, 5.991, 15.882], ["Mo", 0.5, 3.316, 16.028], ["Mo", 1.034, 0.64, 16.148], ["Mo", 1.548, 10.956, 16.271], ["Mo", 2.076, 8.28, 16.397], ["Mo", 2.599, 5.607, 16.521]], "upper_crystal": {"fills_the_heights_above_A": 16.585, "vectors_A": [[9.4523, 0.0, 0.0], [0.0, 12.991, 0.0], [0.5251, -2.6746, 0.1274]], "atoms_A": [["Mo", 2.599, 5.607, 16.521]]}}, "run_times": ["relaxations of the guest in the boundary's holes, on the learned potential PET-MAD (257 atoms): 922 s on 32 vCPUs (AMD EPYC).", "r²SCAN relaxation of the boundary with its guest, in our DFT code (257 atoms): 24 s on one H200.", "r²SCAN single points of the grains' perfect crystals, in our DFT code, 2 runs (1 atoms): 8 to 14 s each on one H200.", "r²SCAN relaxation of the clean boundary, in our DFT code (255 atoms): 17 s on one H200.", "relaxations of the guest in the perfect crystal's holes, on the learned potential PET-MAD (145 atoms): 44 s on 32 vCPUs (AMD EPYC).", "r²SCAN relaxation of the guest in the perfect crystal, in our DFT code, 2 runs (144 to 145 atoms): 14 to 24 s each on one H200.", "r²SCAN single point of the perfect supercell, in our DFT code, 2 runs (144 atoms): 8 to 79 s each on one H200.", "r²SCAN single point of the guest in the perfect crystal, in our DFT code (145 atoms): 89 s on one H200.", "PBEsol relaxation of the bulk, in our DFT code (1 atoms): 7 s on 16 vCPUs (AMD EPYC).", "PBEsol single point of the guest in the perfect crystal, in our DFT code (145 atoms): 55 s on one H200.", "PBEsol single point of the perfect supercell, in our DFT code (144 atoms): 38 s on one H200.", "RPBE relaxation of the bulk, in our DFT code (1 atoms): 9 s on 16 vCPUs (AMD EPYC).", "RPBE single point of the guest in the perfect crystal, in our DFT code (145 atoms): 60 s on one H100.", "RPBE single point of the perfect supercell, in our DFT code (144 atoms): 38 s on one H200.", "r²SCAN single point of the bicrystal with its guests, in our DFT code (257 atoms): 152 s on one H200.", "PBEsol single point of the bicrystal with its guests, in our DFT code (257 atoms): 79 s on one H200.", "PBEsol single points of the grains' perfect crystals, in our DFT code (1 atoms): 10 s on one H200.", "RPBE single point of the bicrystal with its guests, in our DFT code (257 atoms): 75 s on one H200.", "RPBE single points of the grains' perfect crystals, in our DFT code (1 atoms): 11 s on one H200.", "r²SCAN single point of the bicrystal, in our DFT code (255 atoms): 132 s on one H200.", "PBEsol single point of the bicrystal, in our DFT code (255 atoms): 97 s on one H200.", "RPBE single point of the bicrystal, in our DFT code (255 atoms): 71 s on one H200.", "r²SCAN transmission in our DFT code, 2 runs (363 to 364 atoms): 310 to 380 s each on one H200.", "PBEsol transmission in our DFT code, 2 runs (363 to 364 atoms): 322 to 326 s each on one H200.", "LAK transmission in our DFT code, 2 runs (363 to 364 atoms): 389 to 398 s each on one H200.", "r²SCAN relaxation of the boundary with its guests taken out again, in our DFT code (255 atoms): 18 s on one H200."]}